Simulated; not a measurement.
{"formula": "CaNi2Ga", "space_group": "R-3m", "property": "optical response and colour of a metal", "method": {"name": "r²SCAN", "program": "dft", "known_error": "In our tests on 21 metals, its reflectance near 633 nm missed the measured one by 4 percentage points in the median, but by 19 to 28 in copper, TiN and AuAl₂, and in an earlier test by 38 in VN."}, "notes": ["The spectrum is that of independent particles, without local fields or spin–orbit coupling. The free electrons' damping isn't calculated, but taken as 0.1 eV. The transitions between bands are smeared by 0.1 eV, and their lifetimes, which would smooth peaks and dips, are left out.", "A reflectance is a flat surface's at normal incidence, and the colour is that of its mirror reflection in daylight. They and ε are means over polarisations. The film is free-standing and has that mean ε, and the sunlight is AM1.5G. The sphere is far smaller than the wavelength, and a value for a range is a mean over photon energy. The dip is the lowest clear local minimum from 390 to 750 nm, and its place is only rough.", "The lowest plasmon is taken as the first energy at which ε₁ rises through zero with an ε₂ under 2, or under 5 if that zero is sharp. The strongest peak of energy loss can lie far higher."], "caution": "The crystal's structure or ground state is in some doubt; see the notes after the results.", "values": {"unscreened_plasma_energy_of_free_electrons_eV": 5.39, "least_unscreened_plasma_energy_over_polarisations_eV": 2.71, "polarisation_of_plasmon_and_onset": "across c", "lowest_plasmon_eV": 7.0, "interband_onset_eV": null, "reflectance_percent": {"450 nm": 51, "550 nm": 46, "633 nm": 50, "650 nm": 50}, "permittivity_at_633_nm": {"ε1": -1.6, "ε2": 11}, "dip_in_reflectance": {"wavelength_nm": 550, "reflectance_percent": 46}, "interband_ε2": {"0.5 eV": 11, "0.75 eV": 6.6, "1 eV": 13, "1.25 eV": 16, "1.5 eV": 10, "2 eV": 11, "3 eV": 8.7, "5 eV": 4.3}, "plasmonic_quality_−ε1/ε2_at_633_nm": 0.15, "colour_CIELAB": {"L*": 74, "a*": 3, "b*": -3, "C*": 4}, "sunlight_absorbed_by_an_opaque_piece_percent": 41, "daylight_through_a_10_nm_film_percent": 36, "width_of_hyperbolic_range_eV": 0.34, "absorption_of_a_small_sphere_in_water_um2_per_um3": {"400 to 700 nm": 22, "700 to 1350 nm": 6.7}, "mean_interband_ε2_from_800_to_2500_nm": 11}, "structure": {"cell": {"a": 4.1, "c": 14.702}, "sites": [["Ca", "3a", 0, 0, 0], ["Ni", "6c", 0, 0, 0.1875], ["Ga", "3b", 0, 0, 0.5]], "relaxed_in": "r²SCAN", "starting_structure": "a calculated one from the Alexandria database"}, "ground_state": {"method": "r²SCAN", "program": "dft", "energy_above_hull_meV_per_atom": 8, "magnetic_order": "none"}, "notes_on_the_results": {"notes": ["The free electrons' plasma energy is 5.39 eV (6.3 across c and 2.7 along c). The plasmon is given for light polarised across c, where the crystal conducts best. That polarisation's ε₁ first rises through zero at 6.05 eV, but with an ε₂ of 2.7 that is too damped to count as a plasmon. With such a loss a zero counts only if its width is under a fifth of its energy, and this one's width is 4.65 eV. The lowest zero that is sharp, or has little loss, is the plasmon at 7.00 eV. By axis, the lowest plasmons are: 7.00 eV (a zero at 6.05 eV is too damped) across c and none under 8 eV (a zero at 0.70 eV is too damped) along c.", "Up to 8 eV, the mean ε₂ of the transitions between bands has local peaks of 16 at 1.2 eV, 12 at 2.4 eV and 4.3 at 7.6 eV. For light polarised across c, the ε₂ of the transitions between bands is already over 1 at 0.3 eV, the lowest energy that is looked at, so no onset is given. A clear window, in which it stays under 1 just above the plasmon, is looked for only where the plasmon lies under 5 eV.", "At 633 nm, by axis, ε is −4.6 + 10i across c and 4.3 + 12i along c. Depending on the polarisation, it reflects 54% across c and 40% along c, a contrast of 14 points.", "Between 0.5 and 5 eV, a small sphere of it in water absorbs with its most prominent peak at 3.96 eV, where its cross-section for each volume is 95 μm² per μm³ and ε is −2.7 + 3.4i for the polarisation that absorbs most. The sphere's plasmon needs ε₁ near −3.5 and a small ε₂.", "From 0.79 eV to 1.13 eV the crystal is hyperbolic: ε₁ is negative for one polarisation and positive for another, and in both larger in size than ε₂. The loss matters least at 0.86 eV, where ε is −44 + 21i across c and 8.9 + 4.3i along c. Its lower end is set by the positive ε₁, and just beyond it ε is 4.4 + 4.6i along c. Its upper end is set by the positive ε₁, and just beyond it ε is 20 + 21i along c.", "The remaining notes are on the crystal's structure and ground state.", "Another structure of this formula, one built by analogy with a form of CaNi₂Cu, in space group R-3m too but with its atoms arranged differently, lies 8 meV per atom below the crystal."]}, "run_times": {"this_property": ["r²SCAN single point with independent-particle optics (4 atoms, 972 k-points, 68 bands, k·p interpolation between the k-points): 48 s on 4 vCPUs (AMD EPYC)."]}}